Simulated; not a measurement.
{"formula": "Hf3Fe", "space_group": "Immm", "property": "electric field gradients and quadrupole couplings", "method": {"name": "r²SCAN", "program": "dft", "known_error": "In our tests on 74 crystals, none a known magnet or with a U, 83 quadrupole couplings lay typically 10% from the measured ones, but small ones can be far off, and in four salts with nearly degenerate d orbitals Fe's Mössbauer splittings were mostly 1.6 to 3 times too large."}, "notes": ["The gradients are for atoms at rest. Vzz is the tensor's principal value of largest size. A coupling is the size of eQVzz/h, for the isotope's tabulated quadrupole moment Q (Stone, IAEA, INDC(NDS)-0833, 2021). A site's number counts its element's sites in the structure's order.", "Spin–orbit coupling is left out, which can move the gradients at and beside Hf. In our tests it moved some heavy elements' by next to nothing, and Bi's in Bi₂Se₃ by over half.", "The remaining notes are on the crystal's structure and ground state.", "r²SCAN puts the magnetic metals Cr, Fe and Co too low in energy beside many of their compounds, so one that has been made can seem unstable, most of all where that element is among its competing phases.", "r²SCAN can give a metal moments that are too large, or that the real one lacks, and can choose the wrong order."], "caution": "Some of these results are doubtful; see the notes after them.", "structure": {"cell": {"a": 3.28, "b": 4.787, "c": 9.691}, "sites": [["Hf", "2a", 0, 0, 0], ["Hf", "4j", 0.5, 0, 0.2891], ["Fe", "2c", 0.5, 0.5, 0]], "relaxed_in": "r²SCAN", "starting_structure": "a calculated one from the Alexandria database"}, "values": {"sites": {"Hf1": {"Vzz_1e21_V_per_m2": 11.3, "asymmetry": 0.82, "Vzz_axis": "along a", "isotope": "177Hf", "quadrupole_coupling_size_MHz": 924, "highest_NQR_line_MHz": 184}, "Hf2": {"Vzz_1e21_V_per_m2": 20.3, "asymmetry": 0.19, "Vzz_axis": "along b", "isotope": "177Hf", "quadrupole_coupling_size_MHz": 1650, "highest_NQR_line_MHz": 352}, "Fe": {"Vzz_1e21_V_per_m2": 1.79, "asymmetry": 0.79}}}, "ground_state": {"method": "r²SCAN", "program": "dft", "energy_above_hull_meV_per_atom": 96, "magnetic_order": "antiferromagnetic"}, "notes_on_the_results": {"notes": ["At Fe, a coarser mesh of k-points may change the gradient by up to a quarter, or by 0.04 × 10²¹ V/m² where it is small.", "The gradients are those of the magnetic state, whose order, uneven filling of the orbitals or slight distortion can give a site a gradient or an asymmetry that the structure's symmetry forbids. Where it makes a site's atoms differ, the largest is given. Vzz runs from +18.5 to +20.3 at Hf2. An NQR line leaves out the hyperfine field of that order, which would split it.", "Where the asymmetry is near 1, Vzz's sign and axis say little.", "The remaining notes are on the crystal's structure and ground state.", "Another structure of this formula, one built by analogy with a form of Zr₃Fe, in space group Cmcm, lies 17 meV per atom below the crystal."]}, "run_times": {"this_property": ["r²SCAN single point with electric field gradients, 2 runs (16 atoms, spin-polarised): 1.9 min (288 k-points) and 3.1 min (660 k-points) on 16 vCPUs (Intel Xeon)."]}}